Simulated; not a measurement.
{"formula": "InSb2Se4Br", "space_group": "C2/m", "property": "relaxed structure and ground state", "method": {"name": "r²SCAN", "program": "ABINIT 10.8.3", "in_general": "The crystal is relaxed with density functional theory in ABINIT, a plane-wave PAW code, using r²SCAN, a meta-GGA functional, with spin. DFT starts from a learned potential's guess (PET-MAD or PET-OMat) where that lies near the starting structure, and from the starting structure too where the guess goes far. A few collinear magnetic orders are tried wherever a moment survives, and the relaxation keeps the starting symmetry unless such an order lowers it. All this is at 0 K, for perfectly ordered crystals, without zero-point energy, spin–orbit coupling, a Hubbard U or long-range dispersion forces. ABINIT's PAW files are the JTH set, which was made with PBE."}, "structure": {"cell": {"a": 21.316, "b": 4.022, "c": 12.337, "beta": 119.43}, "sites": [["In", "4i", 0.1648, 0, 0.4397], ["Sb", "4i", 0.2048, 0, 0.0903], ["Sb", "4i", 0.4536, 0, 0.2201], ["Se", "4i", 0.038, 0, 0.217], ["Se", "4i", 0.1801, 0, 0.8616], ["Se", "4i", 0.2889, 0, 0.6541], ["Se", "4i", 0.3997, 0, 0.9782], ["Br", "4i", 0.3932, 0, 0.4704]], "relaxed_in": "r²SCAN", "starting_structure": "a measured one from the Crystallography Open Database", "before_relaxation": {"space_group": "C2/m", "cell": {"a": 20.772, "b": 4.002, "c": 11.939, "beta": 118.14}, "sites": [["In", "4i", 0.1627, 0, 0.44], ["Sb", "4i", 0.2023, 0, 0.092], ["Sb", "4i", 0.4529, 0, 0.2226], ["Se", "4i", 0.0384, 0, 0.2147], ["Se", "4i", 0.1798, 0, 0.859], ["Se", "4i", 0.2879, 0, 0.6554], ["Se", "4i", 0.4028, 0, 0.9772], ["Br", "4i", 0.3956, 0, 0.4654]]}}, "values": {"volume_Å3_per_atom": 28.78, "density_g_per_cm3": 5.44, "formation_energy_eV_per_atom": -0.505, "band_gap_eV": 1.32, "least_direct_gap_eV": 1.39, "magnetic_order": "none"}, "measured": ["Measured at an unlisted temperature: a = 20.772 Å, b = 4.002 Å, c = 11.939 Å and β = 118.14° (Wang and Hwu, Chemistry of Materials, 2007; COD 4001461). The relaxed volume is 5.3% larger. In the measured cell, the relaxed fractional coordinates put every atom within 0.10 Å of its measured place."], "notes_on_the_results": {"notes": ["Relaxed InSb₂Se₄Br: space group C2/m, 16 atoms in the primitive cell, 28.78 Å³ per atom, 5.44 g/cm³", "Neighbours: In has 4 Se (1 at 2.67, 2 at 2.73 and 1 at 2.75 Å) and 2 Br at 2.86 Å [InSe₄Br₂ octahedron, angles 88 to 95°]. Sb1 has 5 Se (1 at 2.60, 2 at 2.80 and 2 at 3.00 Å) [SbSe₅ square pyramid]. Sb2 has 5 Se (1 at 2.62, 2 at 2.71 and 2 at 3.22 Å). Se1 has 2 Sb at 2.71 Å and 1 In at 2.75 Å. Se2 has 5 Sb (1 at 2.60, 2 at 3.00 and 2 at 3.22 Å). Se3 has 3 In (1 at 2.67 and 2 at 2.73 Å). Se4 has 3 Sb (1 at 2.62 and 2 at 2.80 Å). Br has 2 In at 2.86 Å (90° apart). The shortest Sb–Br distance is 3.60 Å and In–In 3.76 Å.", "The strongest bonds, judged by their lengths, form layers, and the shortest contact between those is Se–Se at 3.50 Å.", "Formation energy: −0.505 eV per atom, from fcc In (space group Fm-3m), rhombohedral Sb (space group R-3m), trigonal Se (space group P3_121) and solid Br₂ (space group Cmce).", "Magnetism: no moments survive from a start with parallel spins.", "Band gap (r²SCAN): 1.32 eV, indirect, from a point near k = (0.52, 0, 0.03) to a point near k = (0.67, 0, −0.5). At their nearest, the two edges' k-points lie 0.29 Å⁻¹ apart. The least direct gap is 1.39 eV, at a point near k = (0.52, 0, 0.03). Here k is in the reciprocal axes of the conventional cell."]}, "run_times": {"this_calculation": ["ABINIT, r²SCAN single point (16 atoms, 15 k-points, spin-polarised, light settings): 7.0 min on 16 vCPUs (Intel Xeon).", "The learned potential PET-OMat, finite-difference Hessian to precondition DFT's relaxation, 2 runs (16 atoms): 11 to 12 s each on 4 vCPUs (AMD EPYC).", "ABINIT, r²SCAN relaxation, 2 runs (16 atoms): 21 min (15 k-points, 5 steps) and 37 min (48 k-points, 3 steps) on 16 vCPUs (Intel Xeon).", "ABINIT, r²SCAN single point with band energies (16 atoms, 24 k-points, bands at 97 k-points): 12 min on 16 vCPUs (Intel Xeon).", "Together these used 20 vCPU-hours."]}}